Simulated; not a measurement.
{"formula": "Ge2Te2S", "space_group": "Cmc2_1", "property": "surface energy and work function", "of": {"face": "(1 5 0)", "termination": "Ge2TeS, with 2 Te at 0.19 Å beneath it as cut"}, "method": {"name": "r²SCAN+rVV10 on a slab", "program": "dft", "known_error": "In our r²SCAN tests, work functions were 0.2 eV too low on average and up to 0.7 (37 faces of 16 crystals), and five elements' mean surface energies within 21% of measurement; compounds' are untested."}, "notes": ["The surface stress is rough: in our test on one face of a metal, it went from 0.8 to 1.9 N/m with the mesh and the thickness.", "The cut breaks 6.9 Ge–Te (2.86 to 3.16 Å) and 2.3 Ge–S (2.52 Å) bonds per nm², for the two new faces together.", "The slab is bare and stoichiometric. A learned potential (PET-OMat) chose its cut and starting positions, from which r²SCAN+rVV10 relaxed it, with its middle held. A reconstruction may have been missed, and no other thickness was tried.", "The values leave out spin–orbit coupling."], "caution": "Some of these results are doubtful; see the notes after them.", "structure": {"cell": {"a": 3.871, "b": 22.882, "c": 5.78}, "sites": [["Ge", "4a", 0, 0.1069, 0], ["Ge", "4a", 0, 0.3098, 0.083], ["Te", "4a", 0, 0.2991, 0.6014], ["Te", "4a", 0, 0.485, 0.4793], ["S", "4a", 0, 0.1199, 0.5978]], "relaxed_in": "r²SCAN+rVV10", "starting_structure": "a calculated one from the Alexandria database", "slab": {"atoms": 40, "thickness_A": 11.8, "surface_cell": {"a": 5.78, "b": 14.98, "gamma": 90.0}}}, "values": {"surface_energy_J_per_m2": 0.28, "work_function_eV": 5.13, "tensile_surface_stress_averaged_over_directions_N_per_m": 0.1, "outer_atoms_move_out_from_slab_middle_A": {"Ge": {"least": -0.36, "greatest": -0.1}, "S": -0.1, "Te": 0.33}}, "ground_state": {"method": "r²SCAN+rVV10", "program": "dft", "energy_above_hull_meV_per_atom": 102, "magnetic_order": "none"}, "notes_on_the_results": {"notes": ["The atoms of so soft a crystal can stay where the learned potential left them, with forces under the limit, so the outer atoms' moves are unsure."]}, "run_times": {"this_property": ["The learned potential PET-OMat, first guess at the structure, which DFT may not use (10 atoms): 12 s on 4 vCPUs (AMD EPYC).", "The learned potential PET-OMat, screening and relaxations of candidate slabs, 3 runs (at most 112 atoms): from 21 s (1 face) to 4.7 min (15 faces) on 16 vCPUs (AMD EPYC), summing to 6.3 min.", "r²SCAN+rVV10 relaxation in a fixed cell (40 atoms, 21 k-points, cell with vacuum, 8 steps): 7 s on one H100 GPU.", "r²SCAN+rVV10 relaxation in a fixed cell, 3 runs (cell with vacuum): from 14 s (10 atoms, 70 k-points, 7 steps) to 2.1 min (30 atoms, 40 k-points, 8 steps) on 16 vCPUs (AMD EPYC), summing to 4.5 min.", "r²SCAN+rVV10 single point (40 atoms, 40 k-points, cell with vacuum): 3.4 min on 4 vCPUs (Intel Xeon 6975P-C).", "r²SCAN+rVV10 single point, 5 runs: from 10 s (10 atoms, 140 k-points, cell with vacuum) to 75 s (30 atoms, 70 k-points, cell with vacuum) on 16 vCPUs (AMD EPYC), summing to 3.5 min.", "r²SCAN+rVV10 single point (10 atoms, 880 k-points): 3.7 min on 4 vCPUs (Intel Xeon Platinum 8175M).", "Together these used 4.3 vCPU-hours and 7 s of an H100.", "These runs were for 4 cuts of its faces together."]}}